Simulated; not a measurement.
{"formula": "Ca2PtGa3", "space_group": "P6_3/mmc", "property": "relaxed structure and formation energy", "method": {"name": "r²SCAN", "program": "dft", "known_error": "On alloys and other crystals with few anions or none in our tests, it missed measured formation enthalpies by 0.05 eV per atom and volumes by 1.5% on average. Its competing phases and elements may have used any of our builds. Put on one zero, their energies agreed within 0.13 meV per atom in nine of ten, but about one magnetic run in fifty ended in another state."}, "notes": ["A learned potential took the relaxation's first steps, and DFT finished it. No distortion of lower symmetry was looked for, except any that an order of spins or orbitals brings, so the crystal may be unstable against one.", "The values with spin–orbit coupling rest on a further run, with no atom moved. All the others leave it out.", "The hull is built from a list of measured and predicted phases of these elements, in the same method. Most of those were relaxed by a learned potential and then loosely by DFT, which in a few left the potential's cell as it was.", "In our tests the cohesive energies of 22 transition metals missed by 0.4 eV per atom on average, and a compound carries its elements' errors in proportion.", "The states at the Fermi level are averaged over about 0.1 eV.", "The formation energy is relative to fcc Ca, fcc Pt and α-Ga."], "caution": "Some of these results are doubtful; see the notes after them.", "values": {"formation_energy_eV_per_atom": -0.779, "energy_above_hull_meV_per_atom": 16, "cohesive_energy_eV_per_atom": 3.84, "band_gap_eV": 0.0, "states_at_fermi_level_per_eV_per_atom": 0.33, "unenhanced_sommerfeld_coefficient_mJ_per_K2_per_mol_of_atoms": 0.78, "density_g_per_cm3": 7.01, "volume_Å3_per_atom": 19.13, "magnetic_order": "none", "formation_energy_with_spin_orbit_eV_per_atom": -0.774, "band_gap_with_spin_orbit_eV": 0.0, "states_at_fermi_level_with_spin_orbit_per_eV_per_atom": 0.32, "dimensions_of_bonding": 3, "is_polar": false, "nearest_neighbours_Å": {"Pt–Ga": 2.68, "Ca–Ga": 3.1}, "neighbours": {"Ca": "9 Ga (3 at 3.10 and 6 at 3.24 Å), 3 Pt at 3.23 Å and 4 Ca (3 at 3.34 and 1 at 3.36 Å)", "Pt": "6 Ga at 2.68 Å and 6 Ca at 3.23 Å [icosahedron]", "Ga": "2 Pt at 2.68 Å, 4 Ga (2 at 2.74 and 2 at 2.79 Å) and 6 Ca (2 at 3.10 and 4 at 3.24 Å) [icosahedron]"}, "lowest_mixture_of_other_formulas": [{"formula": "CaGa2", "space_group": "P6_3/mmc", "share_of_atoms": 0.5, "formation_energy_eV_per_atom": -0.601, "structure_is_from": "the Materials Project"}, {"formula": "CaPtGa", "space_group": "Pnma", "share_of_atoms": 0.5, "formation_energy_eV_per_atom": -0.989, "structure_is_from": "the Materials Project"}], "energy_above_that_mixture_meV_per_atom": 16}, "structure": {"cell": {"a": 5.533, "c": 8.656}, "sites": [["Ca", "4f", "1/3", "2/3", 0.056], ["Pt", "2a", 0, 0, 0], ["Ga", "6h", 0.8347, 0.6694, 0.25]], "relaxed_in": "r²SCAN", "before_relaxation": {"source": "a calculated one from the Alexandria database", "space_group": "P6_3/mmc", "cell": {"a": 5.589, "c": 8.742}, "sites": [["Ca", "4f", "1/3", "2/3", 0.0558], ["Pt", "2a", 0, 0, 0], ["Ga", "6h", 0.8349, 0.6698, 0.25]]}}, "notes_on_the_results": {"notes": ["Another structure of this formula, one from Alexandria in space group Cm, lies 13 meV per atom below the crystal. That structure has a formation energy of −0.793 eV per atom and 20.6 Å³ per atom, and is listed with 6 atoms in its primitive cell. On its own mesh of k-points, that structure's gap is zero in r²SCAN.", "No moments survive from a start with parallel spins."]}, "run_times": {"relaxation_and_ground_state": ["The learned potential PET-MAD, first guess at the structure, which DFT may not use (12 atoms): 17 s on 4 vCPUs (AMD EPYC).", "r²SCAN single point, 4 runs (12 atoms): from 7 s (196 k-points, light settings) to 18 s (486 k-points) on 4 vCPUs (AMD EPYC), summing to 47 s.", "r²SCAN relaxation, 2 runs (12 atoms, 5 steps): 10 s (245 k-points) and 11 s (486 k-points) on 16 vCPUs (AMD EPYC).", "r²SCAN single point with band energies (12 atoms, 245 k-points, bands at 95 k-points): 11 s on 16 vCPUs (AMD EPYC).", "r²SCAN single point with density of states (12 atoms, 108 k-points, 864-point k-mesh for the density of states): 16 s on 4 vCPUs (AMD EPYC).", "r²SCAN+SOC single point with density of states (12 atoms, 108 k-points, 864-point k-mesh for the density of states): 31 s on 16 vCPUs (AMD EPYC).", "Together these used 22 vCPU-minutes."]}}